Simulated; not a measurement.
{"formula": "RbBiBeS3", "space_group": "P2_1/m", "property": "spin–orbit splittings at the band edges", "method": {"name": "r²SCAN with spin–orbit coupling", "program": "dft", "known_error": "In our tests on 11 semiconductors with no atom heavier than tellurium, r²SCAN's split-off energies were typically 5% under the measured ones (in Carrier and Wei, arXiv:cond-mat/0403409), while its gaps are usually too narrow, and its spin splittings have had only one test against measurement (Sakano et al., arXiv:1205.3005)."}, "notes": ["The bands, and so the gap, were made self-consistent with spin–orbit coupling, with no atom moved.", "The crystal has an inversion, which with time reversal keeps every level twofold, so no band's spins are split.", "Coordinates of k are in the reciprocal axes of the conventional cell.", "The remaining notes are on the crystal's structure and ground state.", "Without spin–orbit coupling, the gap in r²SCAN+rVV10 of a compound of Pb, Bi or Po can be far wider than the real one, as it is in PbTe and Bi₂Te₃.", "With spin–orbit coupling a gap in r²SCAN+rVV10 is usually too narrow, so it needn't be nearer the real one than the gap without."], "structure": {"cell": {"a": 9.059, "b": 3.876, "c": 9.442, "beta": 106.13}, "sites": [["Rb", "2e", 0.2214, 0.25, 0.1766], ["Bi", "2e", 0.1491, 0.25, 0.6564], ["Be", "2e", 0.5981, 0.25, 0.0755], ["S", "2e", 0.4847, 0.25, 0.849], ["S", "2e", 0.839, 0.25, 0.1313], ["S", "2e", 0.8488, 0.25, 0.5656]], "relaxed_in": "r²SCAN+rVV10", "starting_structure": "a calculated one from the Alexandria database"}, "values": {"r²SCAN_gap_without_the_coupling_eV": 2.22, "r²SCAN_gap_with_the_coupling_eV": 1.69, "valence_top_at": "near k = (0.01, 0.2, −0.02)", "conduction_bottom_at": "zone-boundary point k = (0.5, 0, −0.5)", "valence_spin_splitting_meV": 0, "valence_spin_splitting_coefficient_α_eV_Å": 0, "conduction_spin_splitting_meV": 0, "conduction_spin_splitting_coefficient_α_eV_Å": 0}, "ground_state": {"method": "r²SCAN+rVV10", "program": "dft", "energy_above_hull_meV_per_atom": 70, "magnetic_order": "none"}, "notes_on_the_results": {"notes": ["Without the coupling, the conduction edge at the zone-boundary point k = (0.5, 0, −0.5) has three levels within 1.12 eV. With it, the second pair of levels there lies 1.11 eV higher than the first, and the third 1.47 eV higher. The closest fit to one threefold level has a split-off energy of 768 meV. That doesn't count as a value, since levels so far apart may be unrelated, and fit by chance.", "Without the coupling, the valence edge isn't a threefold level that lies clear of the other bands, so it gets no split-off energy."]}, "run_times": {"this_property": ["r²SCAN single point, 2 runs (12 atoms): 11 s (30 k-points) and 31 s (120 k-points) on 4 vCPUs (Intel Xeon).", "r²SCAN single point with band energies (12 atoms, 30 k-points, bands at 85 k-points): 8 s on 16 vCPUs (Intel Xeon).", "r²SCAN single point with band energies, 3 runs (12 atoms, 30 k-points): from 18 s (bands at 15 k-points) to 30 s (bands at 49 k-points) on 4 vCPUs (Intel Xeon), summing to 68 s.", "r²SCAN+SOC single point with band energies (12 atoms, 30 k-points, with a search for the band edges over many further k-points): 11 s on 16 vCPUs (Intel Xeon).", "Together these used 12 vCPU-minutes."]}}